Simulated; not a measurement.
{"material": "amorphous Sm₀.₈Sc₀.₂O₁.₅ on 4H-SiC", "family": "amorphous insulators on GaN and silicon carbide", "design": {"channel": "4H-SiC", "host": "Sm", "guest": "Sc", "share": 0.2, "nitrogen": 0}, "what": "one cell of amorphous Sm₀.₈Sc₀.₂O₁.₅", "formula": "Sc8Sm32O60", "method": "Quenched from the melt with the learned potential PET-MAD, which also gave the vibrations, and relaxed with its cell in r²SCAN (our DFT code). The gap with vibrations is from one snapshot, so its difference from the gap at rest is noisy. A gap is at Γ. It passes over one filled level for every 20 anions, and up to as many empty ones that are spread over fewer than ten atoms. The optical permittivity is from r²SCAN in VASP.", "check_against_measurements": {"summary": "Barriers for holes were compared with 18 photoemission values from three groups, mostly of simple oxides on GaN. A change of insulator within one group's values was 0.63 eV off, against 1.03 eV for predicting no change, but among the metal oxides alone it was hardly better than predicting no change. Barriers for electrons failed the same check (1.6 eV off, no better than no change), and oxynitrides, the interface's own dipole and the other properties are unchecked.", "properties": {"barrier for holes": {"bar": "missed, with an error in a change of 0.63 eV, where 0.5 was allowed and predicting no change gives 1.03", "least_change_taken_as_resolved": "0.65 eV"}}, "failed": {"barrier for electrons": "an error in a change of 1.63 eV, against a bar of 0.50 and 1.60 for predicting no change"}}, "known_limit": "Against 12 measured cases on GaN and SiC, ten of this method's conduction edges were within about 0.8 eV, as often high as low. MgO's was about 3 eV too low, and that of an oxide of Al and Ti 1.5 eV too high. So a change in the barrier for electrons between insulators was no better than predicting none. Where our DFT code holds a lanthanide's 4f shell in the core, it uses pslibrary's PAW files with an added f projector. That projector was set by agreement with VASP, so a repeat in VASP isn't wholly independent.", "caveats": ["The learned potential treated Sm as Y. DFT has Sm with its 4f shell in the core, so the edges leave out any 4f levels.", "By our own rule, a cell is partly crystallised if its cations' strongest Bragg peak is over half a perfect crystal's. Glassy ones have 0.15 to 0.4 of it, and some lie between.", "The hybrid's gaps of these glasses can miss those of real films by about 2 eV either way. Silica's is 9.9 eV against a measured 8.9 (Afanas'ev and Stesmans, 2000), and MgO's barriers on GaN are 2.3 eV for holes and 0.1 for electrons, against a measured 1.2 and 2.8 (Supardan and colleagues, 2019)."], "quench_ps": 13.8, "partly_crystallised": false, "density_g_cm3": 6.467, "optical_permittivity_zz": 4.008, "gap_ev": {"r2scan": 3.756, "hse06": 4.75, "dielectric_dependent_pbe0": 5.484, "dielectric_dependent_pbe0_with_vibrations": 5.205}, "cations": {"Sc": {"anions_around": 5.625, "median_bond_angstrom": 2.108}, "Sm": {"anions_around": 6.281, "median_bond_angstrom": 2.362}}, "largest_force_left_ev_angstrom": 0.028, "structure_from_learned_potential": {"lattice_angstrom": [[11.435, 0.0, 0.0], [0.0, 11.435, 0.0], [0.0, 0.0, 11.435]], "sites_fractional": [["O", 0.0004, 0.5317, 0.4479], ["Sm", 0.3239, 0.7399, 0.5423], ["O", 0.1811, 0.1925, 0.6331], ["O", 0.8101, 0.4645, 0.8875], ["Sm", 0.1661, 0.9805, 0.6728], ["Sm", 0.1902, 0.384, 0.556], ["O", 0.5034, 0.0621, 0.5595], ["Sm", 0.9882, 0.399, 0.8515], ["O", 0.8035, 0.9818, 0.0521], ["O", 0.3557, 0.4021, 0.1172], ["Sm", 0.2255, 0.0255, 0.0754], ["O", 0.1513, 0.7946, 0.7416], ["Sm", 0.2823, 0.8279, 0.88], ["O", 0.1176, 0.9125, 0.967], ["O", 0.6218, 0.1318, 0.7735], ["Sc", 0.6622, 0.0282, 0.1788], ["Sm", 0.8615, 0.888, 0.6278], ["Sm", 0.6228, 0.541, 0.511], ["O", 0.9918, 0.2418, 0.4689], ["Sm", 0.4712, 0.0158, 0.7423], ["O", 0.9987, 0.7403, 0.2714], ["O", 0.6504, 0.7754, 0.1198], ["Sm", 0.9111, 0.1628, 0.0663], ["Sc", 0.3059, 0.5719, 0.0487], ["O", 0.8929, 0.6788, 0.9892], ["O", 0.4379, 0.6537, 0.1373], ["O", 0.8294, 0.2664, 0.6766], ["O", 0.3753, 0.8764, 0.0421], ["O", 0.6134, 0.3931, 0.648], ["Sm", 0.6339, 0.8796, 0.4301], ["Sm", 0.2413, 0.2416, 0.8148], ["O", 0.6851, 0.799, 0.6086], ["Sc", 0.8436, 0.5096, 0.0661], ["O", 0.7448, 0.2498, 0.4394], ["O", 0.8872, 0.8126, 0.7946], ["O", 0.0339, 0.3977, 0.6574], ["O", 0.3132, 0.198, 0.3877], ["O", 0.053, 0.218, 0.8386], ["O", 0.0137, 0.5951, 0.7881], ["Sm", 0.6199, 0.6029, 0.2221], ["Sm", 0.4744, 0.254, 0.0435], ["Sm", 0.7036, 0.3132, 0.8241], ["Sc", 0.6966, 0.0372, 0.9152], ["O", 0.2484, 0.7188, 0.3519], ["O", 0.3118, 0.4054, 0.711], ["O", 0.0978, 0.171, 0.1534], ["Sm", 0.3846, 0.0274, 0.4147], ["O", 0.8293, 0.5771, 0.6097], ["Sm", 0.1056, 0.8653, 0.3691], ["Sm", 0.1289, 0.5791, 0.3099], ["O", 0.7703, 0.9306, 0.2944], ["O", 0.1988, 0.3969, 0.3565], ["O", 0.961, 0.3681, 0.0553], ["O", 0.6664, 0.6945, 0.3874], ["O", 0.5261, 0.9757, 0.2815], ["O", 0.178, 0.418, 0.9085], ["O", 0.585, 0.8929, 0.8467], ["Sm", 0.6571, 0.1798, 0.5878], ["Sc", 0.0292, 0.7637, 0.8945], ["O", 0.5269, 0.3523, 0.8927], ["O", 0.814, 0.6216, 0.2025], ["O", 0.3969, 0.8382, 0.7045], ["Sc", 0.5571, 0.7579, 0.7099], ["O", 0.2363, 0.9238, 0.5098], ["O", 0.0233, 0.0288, 0.3486], ["Sm", 0.1285, 0.1851, 0.3473], ["O", 0.4779, 0.6238, 0.6154], ["Sc", 0.9987, 0.1994, 0.6629], ["Sm", 0.3883, 0.358, 0.3025], ["O", 0.7969, 0.1866, 0.926], ["Sm", 0.8591, 0.6535, 0.3878], ["O", 0.9873, 0.0283, 0.6487], ["O", 0.1623, 0.5298, 0.1377], ["O", 0.6159, 0.6443, 0.8314], ["Sm", 0.8527, 0.0946, 0.3846], ["O", 0.7856, 0.1696, 0.2123], ["O", 0.5301, 0.4715, 0.3554], ["Sm", 0.8724, 0.3889, 0.5226], ["O", 0.2934, 0.1959, 0.0046], ["Sm", 0.4819, 0.4853, 0.7663], ["O", 0.7653, 0.477, 0.3893], ["O", 0.4479, 0.8253, 0.4283], ["O", 0.9737, 0.7747, 0.5173], ["O", 0.1941, 0.5884, 0.5898], ["O", 0.5247, 0.2456, 0.2286], ["Sm", 0.2088, 0.5703, 0.7894], ["Sm", 0.5334, 0.7566, 0.9812], ["Sm", 0.163, 0.3452, 0.0847], ["Sm", 0.6866, 0.3314, 0.2768], ["O", 0.7526, 0.0189, 0.5275], ["Sc", 0.0146, 0.6207, 0.6054], ["O", 0.2547, 0.9602, 0.257], ["O", 0.6884, 0.4478, 0.1218], ["O", 0.3833, 0.625, 0.8814], ["O", 0.2949, 0.0413, 0.8079], ["Sm", 0.8069, 0.6376, 0.8009], ["Sm", 0.8448, 0.8025, 0.1382], ["O", 0.1817, 0.6792, 0.9529], ["Sm", 0.3882, 0.8181, 0.2381], ["O", 0.5798, 0.0853, 0.0301]]}, "structure_after_r2scan": {"lattice_angstrom": [[11.934, -0.166, -0.139], [-0.166, 11.33, -0.168], [-0.139, -0.168, 11.65]], "sites_fractional": [["O", 0.999, 0.5356, 0.4478], ["Sm", 0.3186, 0.7416, 0.5492], ["O", 0.1756, 0.178, 0.6344], ["O", 0.8124, 0.472, 0.8962], ["Sm", 0.1498, 0.9731, 0.6739], ["Sm", 0.1946, 0.3614, 0.5437], ["O", 0.5029, 0.0756, 0.5717], ["Sm", 0.9767, 0.3806, 0.849], ["O", 0.8032, 0.9825, 0.0533], ["O", 0.3615, 0.4131, 0.1129], ["Sm", 0.2164, 0.0244, 0.0644], ["O", 0.1702, 0.7654, 0.7059], ["Sm", 0.284, 0.8199, 0.8693], ["O", 0.1188, 0.8994, 0.9449], ["O", 0.6339, 0.1311, 0.7829], ["Sc", 0.663, 0.0017, 0.1808], ["Sm", 0.8568, 0.8779, 0.6253], ["Sm", 0.6318, 0.5574, 0.5204], ["O", 0.0047, 0.2421, 0.4636], ["Sm", 0.4691, 0.0264, 0.7526], ["O", 0.0011, 0.7345, 0.2698], ["O", 0.6533, 0.7989, 0.1227], ["Sm", 0.9024, 0.1627, 0.089], ["Sc", 0.3147, 0.5758, 0.0451], ["O", 0.9006, 0.6808, 0.9915], ["O", 0.4427, 0.664, 0.1369], ["O", 0.8451, 0.2788, 0.6924], ["O", 0.3682, 0.8809, 0.0407], ["O", 0.6237, 0.3993, 0.6601], ["Sm", 0.6249, 0.8809, 0.436], ["Sm", 0.2362, 0.2376, 0.8165], ["O", 0.6816, 0.7742, 0.6131], ["Sc", 0.8416, 0.5065, 0.0679], ["O", 0.7545, 0.2495, 0.4488], ["O", 0.9088, 0.8126, 0.79], ["O", 0.0522, 0.3888, 0.6621], ["O", 0.3054, 0.2265, 0.4187], ["O", 0.0501, 0.1969, 0.8249], ["O", 0.0109, 0.5908, 0.782], ["Sm", 0.6175, 0.6028, 0.2183], ["Sm", 0.4703, 0.2489, 0.0507], ["Sm", 0.6963, 0.3198, 0.843], ["Sc", 0.6992, 0.0419, 0.9226], ["O", 0.2443, 0.7309, 0.3514], ["O", 0.311, 0.3941, 0.7067], ["O", 0.0947, 0.1682, 0.1382], ["Sm", 0.384, 0.0469, 0.4233], ["O", 0.8428, 0.5915, 0.6051], ["Sm", 0.1033, 0.8738, 0.3706], ["Sm", 0.128, 0.5802, 0.3101], ["O", 0.767, 0.9217, 0.3039], ["O", 0.1791, 0.3791, 0.307], ["O", 0.9598, 0.3775, 0.0648], ["O", 0.6677, 0.6971, 0.3842], ["O", 0.5272, 0.9768, 0.2841], ["O", 0.167, 0.4077, 0.9065], ["O", 0.5923, 0.8993, 0.8457], ["Sm", 0.6644, 0.1864, 0.5993], ["Sc", 0.0318, 0.7438, 0.9], ["O", 0.5152, 0.3396, 0.8906], ["O", 0.8057, 0.6262, 0.1963], ["O", 0.4082, 0.8408, 0.7087], ["Sc", 0.5572, 0.7585, 0.7166], ["O", 0.2375, 0.9381, 0.5135], ["O", 0.0053, 0.0212, 0.3049], ["Sm", 0.1312, 0.1755, 0.3305], ["O", 0.4755, 0.6235, 0.6178], ["Sc", 0.0034, 0.1973, 0.6549], ["Sm", 0.3832, 0.3752, 0.3048], ["O", 0.8012, 0.1937, 0.9367], ["Sm", 0.8606, 0.6562, 0.3858], ["O", 0.98, 0.0279, 0.6038], ["O", 0.1807, 0.5529, 0.135], ["O", 0.615, 0.647, 0.8348], ["Sm", 0.8554, 0.0872, 0.397], ["O", 0.7715, 0.1574, 0.2262], ["O", 0.536, 0.4801, 0.359], ["Sm", 0.8811, 0.3936, 0.5255], ["O", 0.292, 0.1961, 0.0094], ["Sm", 0.4778, 0.4831, 0.7661], ["O", 0.7654, 0.4778, 0.3918], ["O", 0.4397, 0.8364, 0.4334], ["O", 0.9845, 0.7818, 0.5153], ["O", 0.1957, 0.5722, 0.5651], ["O", 0.5023, 0.2479, 0.2443], ["Sm", 0.2017, 0.5513, 0.7778], ["Sm", 0.5323, 0.7702, 0.9842], ["Sm", 0.1613, 0.3545, 0.0929], ["Sm", 0.6778, 0.3243, 0.2862], ["O", 0.7437, 0.0148, 0.5382], ["Sc", 0.0297, 0.6341, 0.6028], ["O", 0.2499, 0.9853, 0.2619], ["O", 0.6913, 0.4324, 0.1218], ["O", 0.383, 0.6235, 0.8827], ["O", 0.2878, 0.0336, 0.8107], ["Sm", 0.8071, 0.6393, 0.7961], ["Sm", 0.8554, 0.8097, 0.1413], ["O", 0.1823, 0.6695, 0.9387], ["Sm", 0.3807, 0.8271, 0.2415], ["O", 0.5872, 0.0809, 0.0379]]}, "run_times": ["r²SCAN and HSE06 on the channel's crystal in our DFT code (8 atoms): 8 s on 16 vCPUs (Intel Xeon).", "melt, quench and vibrations of the glass with PET-MAD, 6 runs (100 atoms): 2,267 to 2,489 s each on 4 vCPUs (AMD EPYC).", "r²SCAN relaxation of the glass in our DFT code, 6 runs (100 atoms): 123 to 608 s each on 16 vCPUs (AMD EPYC, Intel Xeon).", "levels of the glass in our DFT code, once with HSE06 and twice with dielectric-dependent PBE0, 6 runs (100 atoms): 244 to 701 s each on 16 vCPUs (AMD EPYC, Intel Xeon).", "melt and quench of the insulator on the channel with PET-MAD, 10 runs (270 atoms): 1,084 to 4,039 s each on 16 vCPUs (AMD EPYC).", "r²SCAN relaxation of the stack in our DFT code, 10 runs (366 atoms): 302 to 954 s each on 16 vCPUs (AMD EPYC, Intel Xeon)."]}